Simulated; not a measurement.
{"material": "amorphous SiO₂/largely crystalline HfO₂ with an oxide layer of 75% Zr and 25% P", "family": "dipole layers between amorphous silica and largely crystalline hafnia", "design": {"dopant": "P", "codopant": "Zr", "share": 75}, "added_cations_1e14_per_cm2": {"P": 1.81, "Zr": 5.44}, "method": "Learned potentials made this structure. NEP89 quenched the two films, and PET-MAD relaxed them, and then, with every mass set to 25 u, melted the middle of the stack at 5000 K, held it at 3200 K for 4.5 ps, cooled it to 1400 K in 9 ps and then to 100 K, and relaxed it. r²SCAN at 500 eV (PAW, Γ point, dipole correction) then relaxed it for up to 12 steps, towards 0.12 eV/Å. Atoms tagged 0 stayed where the potentials put them, and those tagged 2 moved as one body. The undoped stacks' and crystalline oxides' values were calculated beforehand in the DFT code, with the same PAW files. A threshold shift is the vacuum step of a blank, which is the same stack with a layer of HfO₂, less this stack's. In trials with P alone, no chain of bonds joined the silica to the hafnia in 3 of 16 cells. The shift of such a cell is that of two separate faces with the oxide between them, and not of a bonded gate stack.", "check_against_measurements": "This method missed its check: for six elements, differences between mean shifts were 0.32 V off, where 0.25 was allowed and predicting no change gives 0.44. That supports a large change's direction, and not its size. The other quantities are unchecked. No measured shift was compared for P. No measured shift was compared for Zr.", "limits": "There is no silicon channel, gate metal or fixed charge, and the layer was put at the interface by hand. The potentials have no explicit long-range electrostatics. PET-MAD's energies favour large dipoles more than r²SCAN's do, so it probably exaggerates differences between layers. The slab's free faces can set its gap. The melt's height is fixed by an assumed volume for each oxide, which the added thickness mostly repeats.", "note": "This is one small glass. Its step scatters from glass to glass by 0.6 to 1.2 V, depending on the layer, so only the mean of many is a prediction. A state's shares are as the DFT code divides it among the atoms, and another division would give other shares.", "zero_of_the_shifts": "The blank only adds HfO₂ to HfO₂, which should shift nothing, yet its vacuum step lies 0.26 ± 0.05 V from that of the stack with no layer, for an unknown cause. So the zero of these shifts is unsure by about that much, and those from the blank were mostly more negative than the measured ones. This layer's mean shift is negative from the blank and positive from the stack with no layer, so the calculation doesn't show which way it moves a threshold.", "threshold_shift_of_all_cells_V": {"mean": -0.114, "standard_error": 0.075, "cells": 125, "mean_from_the_stack_with_no_layer": 0.138}, "r2SCAN": {"vacuum_step_hafnia_less_silica_eV": -1.234, "slab_gap_eV": 4.109, "highest_filled_state_shares": {"Si": 0.0, "O": 0.95, "Hf": 0.05, "Zr": 0.0, "P": 0.0}, "lowest_empty_state_shares": {"Si": 0.01, "O": 0.35, "Hf": 0.13, "Zr": 0.51, "P": 0.01}, "threshold_shift_V": 0.272, "largest_force_left_eV_per_angstrom": 0.463, "dopants": {"P": {"effective_coordination_number": 3.96, "oxygen_bond_angstrom": 1.546, "share_of_its_oxygens_on_Si": 0.25, "share_of_its_oxygens_on_Hf": 0.38}, "Zr": {"effective_coordination_number": 5.59, "oxygen_bond_angstrom": 2.093, "share_of_its_oxygens_on_Si": 0.21, "share_of_its_oxygens_on_Hf": 0.72}}, "Si_O_Si_bridges": 42, "oxygens_on_one_Si": 12, "O_O_bonds": 0}, "structure_from_the_learned_potentials": {"cell_angstrom": [10.5, 10.5, 29.0], "elements": "Si O Si O O Si Si O Si O O O O Si O Si O O O O Si O Si O O Si Si Si O O O O Si O O Si O O O Si O O O Si O Si O O O O O O O Si Si O O O O O O O Si Si Si O Si O O Si O O Hf Hf Hf Hf Hf O O O Hf Hf O Hf Hf O O O O O O Hf O O O O O O Hf Hf O Hf O O O O O O Hf O O O Hf O Hf O Hf Hf O O O O O Hf O Hf O O O O O Hf Hf O Hf Hf O O O O O O O O O O O O O Zr O Zr O O O P Zr O Zr O O Zr P O O O O O Zr", "tags": "1111001010010000000001011110000101010010101000101011001100011111111100112221222221112211211212121111121211121212221211212212121212211221211121221111111111111111111111111", "positions_angstrom": [[7.144, 4.761, 8.882], [5.107, 2.35, 11.534], [2.515, 0.836, 15.322], [0.258, 0.375, 10.082], [0.617, 8.298, 5.493], [5.634, 7.336, 8.174], [5.294, 3.953, 11.232], [6.863, 6.361, 8.623], [10.21, 9.577, 13.131], [8.092, 10.269, 7.57], [0.619, 5.64, 5.629], [4.872, 8.126, 9.385], [3.835, 1.949, 5.003], [0.667, 4.243, 6.459], [4.625, 6.351, 7.348], [8.202, 0.136, 5.975], [4.425, 3.103, 7.244], [7.179, 9.641, 5.163], [0.771, 4.534, 8.057], [8.822, 2.155, 8.204], [4.677, 1.736, 8.083], [5.852, 4.164, 9.7], [8.435, 2.931, 6.837], [9.973, 8.72, 9.664], [6.268, 4.598, 12.343], [2.929, 6.052, 11.227], [3.908, 1.363, 10.962], [1.352, 7.004, 6.089], [7.817, 1.752, 5.852], [5.42, 7.312, 5.002], [9.778, 3.491, 6.137], [2.294, 9.086, 9.597], [3.579, 0.453, 5.646], [10.467, 3.467, 11.473], [2.006, 3.444, 6.026], [3.727, 8.789, 10.342], [9.753, 10.49, 5.495], [1.272, 7.04, 7.723], [3.474, 7.586, 11.43], [5.799, 8.831, 5.568], [4.194, 10.22, 11.009], [2.869, 7.014, 5.541], [2.552, 1.819, 11.648], [7.788, 0.97, 8.618], [6.238, 1.427, 8.407], [0.658, 9.84, 5.991], [8.385, 4.461, 9.882], [2.009, 0.063, 5.436], [10.447, 5.883, 10.091], [0.725, 9.852, 7.6], [8.058, 0.354, 10.07], [9.007, 9.664, 12.033], [3.978, 0.544, 7.224], [3.627, 3.347, 5.849], [1.144, 6.806, 13.476], [2.453, 2.068, 14.344], [5.976, 8.555, 7.161], [4.214, 4.76, 5.25], [7.401, 4.099, 7.36], [1.692, 5.854, 12.296], [0.422, 8.154, 12.959], [3.802, 1.79, 9.411], [9.6, 4.754, 10.96], [1.058, 5.886, 8.904], [9.384, 10.03, 10.491], [3.936, 4.821, 11.45], [0.82, 9.592, 9.174], [0.285, 6.113, 14.625], [4.566, 9.791, 5.085], [4.319, 6.324, 5.745], [6.817, 1.151, 20.354], [2.462, 5.911, 9.69], [6.974, 4.41, 22.467], [9.561, 2.656, 23.565], [4.311, 9.659, 23.558], [0.045, 2.781, 16.491], [9.563, 9.656, 23.563], [8.414, 0.91, 23.991], [5.564, 6.157, 21.982], [2.843, 6.158, 22.178], [1.727, 4.409, 22.469], [2.47, 7.962, 18.457], [3.776, 2.75, 18.159], [0.107, 2.605, 19.93], [9.56, 6.155, 23.564], [5.605, 4.412, 23.942], [6.68, 7.544, 19.95], [1.174, 9.714, 18.249], [0.354, 7.911, 23.931], [9.301, 2.596, 18.296], [4.12, 0.973, 19.941], [1.727, 7.91, 22.461], [1.531, 7.988, 20.281], [8.413, 4.409, 23.993], [1.33, 2.462, 18.323], [0.354, 4.405, 23.939], [1.266, 4.408, 16.749], [3.834, 9.381, 18.212], [7.922, 8.052, 18.462], [10.33, 5.991, 16.566], [6.543, 0.178, 15.329], [6.976, 7.904, 22.463], [2.384, 9.823, 14.564], [2.84, 2.661, 22.181], [7.508, 2.791, 14.089], [1.448, 4.416, 20.183], [4.331, 8.53, 15.368], [0.316, 2.651, 21.983], [10.251, 9.774, 16.628], [8.095, 6.155, 22.171], [9.416, 4.368, 20.034], [5.561, 2.667, 21.982], [6.977, 0.909, 22.463], [2.84, 9.66, 22.17], [0.049, 9.714, 19.969], [5.603, 0.911, 23.93], [2.834, 0.886, 18.538], [7.907, 0.973, 18.743], [8.414, 7.902, 23.991], [1.478, 0.855, 20.293], [8.089, 2.661, 22.177], [3.164, 7.913, 23.988], [3.634, 6.347, 18.734], [4.311, 2.661, 23.568], [9.388, 7.963, 20.058], [1.725, 0.909, 22.464], [9.534, 7.918, 16.648], [3.164, 0.908, 23.989], [4.152, 4.306, 20.059], [0.313, 9.66, 21.978], [5.604, 7.91, 23.934], [10.359, 6.182, 19.936], [7.61, 4.678, 13.684], [3.163, 4.412, 23.998], [4.312, 6.16, 23.567], [2.636, 4.354, 18.514], [5.563, 9.655, 21.975], [0.982, 6.402, 18.258], [9.43, 0.927, 20.183], [6.755, 9.874, 18.101], [0.32, 6.154, 21.984], [8.974, 0.956, 16.542], [0.354, 0.904, 23.937], [8.087, 9.656, 22.181], [8.85, 6.163, 18.344], [2.59, 7.356, 14.09], [6.944, 5.755, 15.327], [8.951, 5.314, 12.368], [0.573, 0.376, 12.818], [5.356, 9.747, 16.67], [10.164, 2.452, 14.542], [5.269, 2.554, 19.798], [9.16, 9.754, 18.372], [6.294, 5.428, 17.814], [9.128, 4.365, 16.493], [5.937, 6.18, 16.44], [1.018, 2.273, 12.787], [6.75, 4.442, 20.211], [8.009, 4.235, 18.473], [6.362, 7.661, 16.878], [1.144, 0.852, 16.242], [8.178, 1.074, 14.722], [2.855, 8.442, 15.121], [6.712, 2.579, 18.214], [9.534, 9.835, 14.593], [3.73, 0.663, 16.399], [1.968, 8.128, 16.348], [4.526, 5.938, 16.104], [5.365, 5.944, 19.845]]}, "structure_after_r2SCAN": {"cell_angstrom": [10.5, 10.5, 29.0], "elements": "Si O Si O O Si Si O Si O O O O Si O Si O O O O Si O Si O O Si Si Si O O O O Si O O Si O O O Si O O O Si O Si O O O O O O O Si Si O O O O O O O Si Si Si O Si O O Si O O Hf Hf Hf Hf Hf O O O Hf Hf O Hf Hf O O O O O O Hf O O O O O O Hf Hf O Hf O O O O O O Hf O O O Hf O Hf O Hf Hf O O O O O Hf O Hf O O O O O Hf Hf O Hf Hf O O O O O O O O O O O O O Zr O Zr O O O P Zr O Zr O O Zr P O O O O O Zr", "tags": "1111001010010000000001011110000101010010101000101011001100011111111100112221222221112211211212121111121211121212221211212212121212211221211121221111111111111111111111111", "positions_angstrom": [[7.168, 4.769, 8.88], [5.05, 2.34, 11.542], [3.21, 1.367, 15.071], [0.304, 0.305, 10.133], [0.617, 8.298, 5.493], [5.634, 7.336, 8.174], [5.311, 3.926, 11.245], [6.863, 6.361, 8.623], [10.415, 9.854, 13.059], [8.092, 10.269, 7.57], [0.619, 5.64, 5.629], [4.905, 8.168, 9.341], [3.835, 1.949, 5.003], [0.667, 4.243, 6.459], [4.625, 6.351, 7.348], [8.202, 0.136, 5.975], [4.425, 3.103, 7.244], [7.179, 9.641, 5.163], [0.771, 4.534, 8.057], [8.822, 2.155, 8.204], [4.677, 1.736, 8.083], [5.906, 4.14, 9.728], [8.435, 2.931, 6.837], [9.945, 8.697, 9.595], [6.279, 4.573, 12.354], [3.018, 6.08, 11.19], [3.89, 1.332, 10.94], [1.352, 7.004, 6.089], [7.817, 1.752, 5.852], [5.42, 7.312, 5.002], [9.778, 3.491, 6.137], [2.304, 9.04, 9.584], [3.579, 0.453, 5.646], [10.645, 3.791, 11.416], [2.006, 3.444, 6.026], [3.764, 8.808, 10.29], [9.753, 10.49, 5.495], [1.272, 7.04, 7.723], [3.63, 7.578, 11.353], [5.799, 8.831, 5.568], [4.252, 10.216, 10.948], [2.869, 7.014, 5.541], [2.476, 1.615, 11.614], [7.788, 0.97, 8.618], [6.238, 1.427, 8.407], [0.658, 9.84, 5.991], [8.449, 4.528, 9.847], [2.009, 0.063, 5.436], [10.464, 6.07, 10.018], [0.725, 9.852, 7.6], [8.086, 0.338, 10.072], [9.165, 9.599, 12.052], [3.978, 0.544, 7.224], [3.627, 3.347, 5.849], [1.584, 7.361, 13.363], [2.943, 2.569, 14.061], [5.976, 8.555, 7.161], [4.214, 4.76, 5.25], [7.401, 4.099, 7.36], [1.868, 6.11, 12.36], [1.034, 8.736, 12.654], [3.792, 1.811, 9.404], [9.64, 4.966, 10.898], [1.088, 5.897, 8.878], [9.4, 9.978, 10.483], [3.93, 4.778, 11.447], [0.822, 9.551, 9.166], [0.664, 6.88, 14.564], [4.566, 9.791, 5.085], [4.319, 6.324, 5.745], [7.687, 1.655, 20.234], [2.483, 5.874, 9.688], [7.9, 4.957, 22.354], [10.487, 3.204, 23.453], [5.237, 10.206, 23.445], [0.806, 3.308, 16.432], [10.489, 10.203, 23.45], [9.34, 1.457, 23.878], [6.491, 6.705, 21.87], [3.769, 6.706, 22.065], [2.653, 4.957, 22.357], [3.272, 8.538, 18.34], [4.663, 3.297, 17.968], [1.034, 3.134, 19.801], [10.486, 6.702, 23.452], [6.531, 4.96, 23.829], [7.57, 8.084, 19.905], [2.008, 10.305, 18.157], [1.28, 8.459, 23.819], [10.15, 3.085, 18.211], [4.987, 1.512, 19.758], [2.653, 8.457, 22.349], [2.416, 8.577, 20.166], [9.339, 4.957, 23.881], [2.199, 2.996, 18.122], [1.28, 4.952, 23.826], [1.961, 4.976, 16.572], [4.632, 9.976, 17.983], [8.81, 8.584, 18.401], [11.015, 6.49, 16.506], [7.372, 0.574, 15.172], [7.902, 8.452, 22.35], [3.095, 10.376, 14.234], [3.766, 3.209, 22.069], [8.047, 3.165, 14.062], [2.364, 4.996, 19.98], [4.883, 8.937, 15.222], [1.242, 3.199, 21.871], [11.045, 10.22, 16.534], [9.021, 6.703, 22.059], [10.326, 4.865, 19.955], [6.488, 3.215, 21.869], [7.904, 1.457, 22.351], [3.766, 10.207, 22.057], [0.912, 10.28, 19.877], [6.529, 1.458, 23.818], [3.701, 1.446, 18.342], [8.744, 1.469, 18.616], [9.34, 8.45, 23.878], [2.382, 1.436, 20.169], [9.016, 3.208, 22.064], [4.09, 8.46, 23.876], [4.484, 7.072, 18.915], [5.237, 3.208, 23.455], [10.289, 8.491, 19.934], [2.651, 1.456, 22.351], [10.195, 8.403, 16.735], [4.09, 1.455, 23.876], [5.033, 4.839, 19.86], [1.239, 10.208, 21.865], [6.531, 8.457, 23.822], [11.264, 6.678, 19.825], [7.682, 4.956, 13.596], [4.089, 4.96, 23.886], [5.238, 6.707, 23.455], [3.632, 4.971, 18.298], [6.489, 10.202, 21.862], [1.836, 6.998, 18.096], [10.31, 1.483, 20.08], [7.597, 10.328, 17.885], [1.246, 6.702, 21.872], [9.789, 1.429, 16.394], [1.28, 1.452, 23.825], [9.013, 10.204, 22.068], [9.684, 6.641, 18.338], [3.064, 7.851, 13.948], [7.099, 6.053, 15.246], [8.961, 5.586, 12.25], [0.059, 0.994, 12.882], [6.153, 10.153, 16.461], [10.771, 3.092, 14.495], [6.14, 3.078, 19.679], [10.004, 10.3, 18.31], [7.068, 5.894, 17.818], [9.822, 4.875, 16.468], [6.394, 6.549, 16.54], [1.232, 2.67, 12.722], [7.629, 4.968, 20.161], [8.854, 4.727, 18.44], [6.833, 8.052, 16.78], [1.851, 1.338, 16.012], [9.02, 1.516, 14.563], [3.423, 9.003, 14.9], [7.559, 3.085, 18.111], [10.1, 9.933, 14.642], [4.459, 1.192, 16.1], [2.496, 8.874, 16.138], [4.922, 6.17, 16.568], [6.234, 6.53, 19.816]]}, "run_times": ["melt and quench of 2 cells with the learned potential PET-MAD, 64 runs (169 atoms): 2,249 to 5,240 s each on 4 vCPUs (AMD EPYC, Intel Xeon).", "r²SCAN relaxation, 126 runs (169 atoms): 118 to 813 s each on 16 vCPUs (AMD EPYC, Intel Xeon).", "HSE06 single point, 3 runs (169 atoms): 500 to 731 s each on 16 vCPUs (AMD EPYC)."]}